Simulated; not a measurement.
{"formula": "Na2ZnSi", "space_group": "Cmcm", "property": "relaxed structure and formation energy", "method": {"name": "r²SCAN", "program": "dft", "known_error": "On alloys and other crystals with few anions or none in our tests, it missed measured formation enthalpies by 0.05 eV per atom and volumes by 1.5% on average. Its competing phases and elements may have used any of our builds. Put on one zero, their energies agreed within 0.13 meV per atom in nine of ten, but about one magnetic run in fifty ended in another state."}, "notes": ["A learned potential took the relaxation's first steps, and DFT finished it. No distortion of lower symmetry was looked for, except any that an order of spins or orbitals brings, so the crystal may be unstable against one.", "The hull is built from a list of measured and predicted phases of these elements, in the same method. Most of those were relaxed by a learned potential and then loosely by DFT, which in a few left the potential's cell as it was.", "The formation energy is relative to bcc Na, hcp Zn and diamond Si."], "caution": "Some of these results are doubtful; see the notes after them.", "structure": {"cell": {"a": 9.115, "b": 7.318, "c": 5.415}, "sites": [["Na", "8g", 0.1736, 0.3587, 0.25], ["Zn", "4a", 0, 0, 0], ["Si", "4c", 0, 0.7377, 0.25]], "relaxed_in": "r²SCAN", "before_relaxation": {"source": "a calculated one, made by putting other elements into a structure from the Materials Project or the Crystallography Open Database and relaxing it with the learned potential PET-OMat", "space_group": "Cmcm", "cell": {"a": 9.132, "b": 7.359, "c": 5.457}, "sites": [["Na", "8g", 0.1749, 0.3589, 0.25], ["Zn", "4a", 0, 0, 0], ["Si", "4c", 0, 0.7352, 0.25]]}}, "values": {"formation_energy_eV_per_atom": -0.097, "energy_above_hull_meV_per_atom": 0, "cohesive_energy_eV_per_atom": 2.17, "band_gap_eV": 0.0, "states_at_fermi_level_per_eV_per_atom": 0.06, "unenhanced_sommerfeld_coefficient_mJ_per_K2_per_mol_of_atoms": 0.13, "density_g_per_cm3": 2.56, "volume_Å3_per_atom": 22.58, "magnetic_order": "none", "dimensions_of_bonding": 3, "is_polar": false, "nearest_neighbours_Å": {"Zn–Si": 2.35, "Na–Si": 3.1}, "neighbours": {"Na": "4 Si (1 at 3.10, 1 at 3.19 and 2 at 3.21 Å), 7 Na (5 at 3.16 to 3.44 and 2 at 3.92 Å) and 4 Zn (2 at 3.35 and 2 at 3.43 Å)", "Zn": "2 Si at 2.35 Å (180° apart), 2 Zn at 2.71 Å and 8 Na (4 at 3.35 and 4 at 3.43 Å)", "Si": "2 Zn at 2.35 Å (70° apart) and 8 Na (2 at 3.10, 2 at 3.19 and 4 at 3.21 Å)"}, "lowest_mixture_of_other_formulas": [{"formula": "NaSi", "space_group": "C2/c", "share_of_atoms": 0.5, "formation_energy_eV_per_atom": -0.069, "structure_is_from": "the Materials Project"}, {"formula": "Na3Zn16", "space_group": "P4/nnc", "share_of_atoms": 0.297, "formation_energy_eV_per_atom": -0.101, "structure_is_by_analogy": true}, {"formula": "Na", "share_of_atoms": 0.203}], "energy_above_that_mixture_meV_per_atom": -32}, "notes_on_the_results": {"notes": ["The states at the Fermi level are averaged over about 0.1 eV. Its bands overlap so little that this average may be what gives it most of them, so they and the Sommerfeld coefficient are only rough.", "Another structure of this formula, one built by analogy with a form of Li₂ZnSi, in space group P6_3/mmc, lies 2 meV per atom above the crystal, which counts as a tie, and its volume is about 7% smaller.", "The relaxed crystal is itself among the listed phases, one built by analogy with a form of Na₂ZnGe.", "No moments survive from a start with parallel spins.", "It has no gap, as the valence and conduction bands overlap, by at least 0.17 eV.", "Its bands, in r²SCAN, touch or overlap only slightly, and that functional can close a real gap."]}, "run_times": {"relaxation_and_ground_state": ["r²SCAN single point, 4 runs (8 atoms): from 8 s (180 k-points, light settings) to 15 s (490 k-points) on 4 vCPUs (Intel Xeon), summing to 48 s.", "r²SCAN relaxation (8 atoms, 200 k-points, 5 steps): 6 s on 16 vCPUs (Intel Xeon).", "r²SCAN single point with band energies, 2 runs (8 atoms, 240 k-points): 16 s (bands at 696 k-points) and 19 s (bands at 222 k-points) on 16 vCPUs (Intel Xeon).", "r²SCAN single point with band energies, 2 runs (8 atoms, 240 k-points): 11 s (bands at 22 k-points) and 14 s (bands at 11 k-points) on 4 vCPUs (Intel Xeon).", "Together these used 16 vCPU-minutes."]}}